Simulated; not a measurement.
{"formula": "CdSbAt", "space_group": "P2_1/m", "property": "orbital make-up of the electronic states", "method": {"name": "r²SCAN+rVV10, with Löwdin's projections of the states", "program": "our DFT code", "known_error": "In our tests on 61 crystals, our DFT code and VASP agreed within 0.05 eV on a centre and 1 point on a share nine times in ten, but another choice of orbitals often changes a share by 10 to 60% of itself, and typically moves a centre by 0.1 eV, or by 0.3 for an early metal's d and 0.7 for a metal's p."}, "notes": ["Our DFT code projects the states on free atoms' orbitals, made orthogonal by Löwdin's method, and our own script averages over energy, so counts and shares are approximate.", "A shell's centre is the mean energy of the middle 80% of its filled states, over all its element's atoms, and its marks are the means around their 10% and 90% points. Its count includes its share of the bonds, so a formally empty shell has one too.", "In our tests against measurement (in arXiv:1505.05245 and arXiv:2007.11150), r²SCAN put the d states of Zn and Cd 1.6 to 3.2 eV too high.", "Energies are from the valence-band top, and states are counted down to −17 eV. A shell may have gaps between its marks, so its centre is a mean and needn't be a level. Weight in a distant band can pull a mark far out, and the centre too.", "The shares of the highest filled and the lowest empty state are means over any states that are degenerate with them. Those within 0.3 eV can differ, since a flatter band nearby can outweigh that state.", "The rest of the states lies in shells that aren't named, such as most elements' outer s, or in no orbital, as between the atoms. Most metals' empty p shells aren't projected on, so their neighbours' counts and shares take in part of that weight.", "These states are calculated without spin–orbit coupling, which would split At 6p and Sb 5p, and could mix or swap the make-up of the band edges.", "The remaining notes are on the crystal's structure and ground state.", "Nearly all the compounds of At from which the hull is built are copies of like elements' compounds, so a missing competing phase is likelier than usual.", "Spin–orbit coupling, left out unless a result names it, is strong in At. In our r²SCAN tests it raised four astatides' formation energies by 0.2 eV per At atom, lowered KAtF₄'s by as much, and narrowed the astatides' gaps by up to 0.9 eV.", "The ground state's two gaps alone don't show whether spin–orbit coupling has inverted the bands.", "With spin–orbit coupling a gap in r²SCAN+rVV10 is usually too narrow, unless the bands are inverted, so it needn't be nearer the real one than the gap without."], "caution": "The crystal's structure or ground state is in some doubt; see the notes after the results.", "values": {"filled_shells": {"Cd 4d": {"electrons_per_atom": 10.0, "centre_eV": -8.96, "lower_mark_eV": -9.2, "upper_mark_eV": -8.7}, "Sb 5s": {"electrons_per_atom": 1.8, "centre_eV": -9.53, "lower_mark_eV": -11.5, "upper_mark_eV": -5.5}, "Sb 5p": {"electrons_per_atom": 3.6, "centre_eV": -2.83, "lower_mark_eV": -6.5, "upper_mark_eV": -1.1}, "At 6p": {"electrons_per_atom": 5.5, "centre_eV": -2.37, "lower_mark_eV": -4.3, "upper_mark_eV": -1.3}}, "shares_within_0.3_eV_of_the_valence_band_top_percent": {"Sb 5p": 72, "At 6p": 15, "Cd 4d": 2, "Sb 5s": 1, "the rest": 10}, "shares_within_0.3_eV_of_the_conduction_band_bottom_percent": {"Sb 5p": 47, "Sb 5s": 17, "At 6p": 15, "the rest": 21}, "shares_of_the_highest_filled_state_percent": {"Sb 5p": 72, "At 6p": 16, "Cd 4d": 2, "the rest": 10}, "shares_of_the_lowest_empty_state_percent": {"Sb 5p": 39, "Sb 5s": 20, "At 6p": 14, "the rest": 27}}, "structure": {"cell": {"a": 4.885, "b": 4.328, "c": 11.493, "beta": 105.67}, "sites": [["Cd", "2e", 0.1828, 0.25, 0.2084], ["Sb", "2e", 0.592, 0.25, 0.0823], ["At", "2e", 0.8421, 0.25, 0.6247]], "relaxed_in": "r²SCAN+rVV10", "starting_structure": "a guess, made by putting other elements into another crystal's structure, with its cell estimated from like compounds, by learned potentials and a fit to DFT's volumes"}, "ground_state": {"method": "r²SCAN+rVV10", "program": "our DFT code", "energy_above_hull_meV_per_atom": 38, "magnetic_order": "none"}, "notes_on_the_results": {"notes": ["The remaining notes are on the crystal's structure and ground state.", "In r²SCAN+rVV10, a gap as narrow as this crystal's is often half the real one, or less."]}, "run_times": {"this_property": ["Our DFT code, r²SCAN+rVV10 single point with density of states (6 atoms, 126 k-points, 780-point k-mesh for the density of states): 13 s on 16 vCPUs (AMD EPYC)."]}}